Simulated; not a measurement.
{"formula": "YF3", "space_group": "P-3c1", "property": "point defect", "of": {"defect": "F vacancy", "site": ["F", "12g", 0.0675, 0.3742, 0.9211]}, "method": {"name": "DD-RSH-CAM supercell at one k-point, with the atoms held where r²SCAN left them after a search in PBEsol, and corrected for its size", "program": "VASP 6.6.1, with our DFT code for the band gap and the permittivities, and pydefect 0.10.1 for the correction", "known_error": "Seven anion vacancies' levels were 0.2 eV from measured ones on average."}, "notes": ["The remaining notes are on the crystal's structure and ground state.", "A real form can lie above another if it is made at high pressure or temperature. DFT can also misrank two forms, as r²SCAN puts rutile above anatase, and hcp Co above bcc.", "The gap of a halide in r²SCAN is typically 25 to 35% too narrow, by our tests."], "caution": "Some of these results are doubtful; see the notes after them.", "structure": {"cell": {"a": 6.765, "c": 6.95}, "sites": [["Y", "6f", 0.3458, 0, 0.25], ["F", "2a", 0, 0, 0.25], ["F", "4d", "1/3", "2/3", 0.1822], ["F", "12g", 0.0675, 0.3742, 0.9211]], "relaxed_in": "r²SCAN", "starting_structure": "a calculated one from the Materials Project"}, "values": {"host_band_gap_eV": 13.44, "stable_charges": [1, 0, -1], "further_charges_may_be_stable": true, "transition_levels": [{"charges": "+1/0", "above_valence_band_eV": 10.31, "below_conduction_band_eV": 3.14}, {"charges": "0/-1", "above_valence_band_eV": 10.34, "below_conduction_band_eV": 3.1}]}, "ground_state": {"method": "r²SCAN", "program": "our DFT code", "energy_above_hull_meV_per_atom": 27, "magnetic_order": "none"}, "notes_on_the_results": {"notes": ["Charges from +1 to −3 were calculated, in a supercell of 72 atoms whose images lie 9.7 Å apart. There, at one mean-value k-point, away from Γ, VASP relaxed 13 defect structures with PBEsol, and then, with r²SCAN, the best at each charge that the defect held. A relaxation stops, often at its first step in the second functional, once it is predicted to gain under 4 meV more in the first or 8 meV in the second, and that gain is counted. One that runs out of steps may have up to 50 meV left. The size correction (after Kumagai and Oba) uses a static permittivity of 12.5 to 14.4 by axis. Of three sites it is on the one that is lowest at a charge of +1, by 0.16 and 0.21 eV in PBEsol. Its other charges were started only there, and on another site its levels may differ.", "VASP then ran DD-RSH-CAM on five of the defect's structures and on the perfect cell, with the atoms held. Those are the states that were stable in r²SCAN or might become so, and the hybrid hasn't tested any other charge. The valence-band top is the perfect cell's highest level, moved by r²SCAN's step from its k-point to the true top, and the gap of 13.4 eV is DD-RSH-CAM's by our DFT code. DD-RSH-CAM's share of exact exchange falls from 100% at short range to 38% at long range, which is the inverse of the crystal's electronic permittivity, and is half way between at 0.3 Å.", "The study in r²SCAN has these doubts. A charge more negative than −1 would be unusual for this defect, and isn't counted. A separate search, for the crystal's doping limits, found this defect lower, with a formation energy at the valence-band top of 8.62 eV at a charge of −1, though perhaps on another site. So a stable charge or a level may be missing or wrong here. Whether a charge more negative than −1 is stable isn't known, since that turns on an energy that this method can't give. The hybrid ran only on its structures, so a level beside a charge of −2 isn't settled here either.", "As the Fermi level rises through the gap, the defect's charge seems to go from +1 to 0, then −1, then −2, then −3. (+1/0) lies 10.31 eV above the valence-band top and 3.14 eV below the conduction-band bottom. (0/−1) lies 10.34 eV above the valence-band top and 3.10 eV below the conduction-band bottom. (−1/−2) isn't settled, and came out 11.75 eV above the valence-band top and 1.69 eV below the conduction-band bottom. (−2/−3) isn't settled, and came out 11.96 eV above the valence-band top and 1.49 eV below the conduction-band bottom.", "Counting from the valence-band top, the study from r²SCAN's energies, in HSE06's gap of 10.0 eV, has (+1/0) at 7.80 eV; (0/−1) at 7.96 eV; (−1/−2) at 9.13 eV; (−2/−3) at 9.41 eV. That puts (+1/0) 2.22 eV, (0/−1) 2.06 eV, (−1/−2) 0.89 eV and (−2/−3) 0.61 eV below HSE06's conduction-band bottom. Not all of that study's levels are settled.", "At a charge of +1, its 3 nearest Y (at first 2.31 to 2.47 Å away) move about 0.1 Å outwards, and its 8 nearest F (at first 2.51 to 2.68 Å away) move by up to 0.1 Å outwards and 0.6 Å inwards. At a charge of 0, with one unpaired electron and 76% of the atoms' spin on three Y, its 3 nearest Y (at first 2.31 to 2.47 Å away) move by under 0.05 Å on average, and its 8 nearest F (at first 2.51 to 2.68 Å away) move about 0.05 Å inwards. At a charge of −1, its 3 nearest Y (at first 2.31 to 2.47 Å away) move about 0.15 Å inwards, and its 8 nearest F (at first 2.51 to 2.68 Å away) move about 0.05 Å outwards. At a charge of −2, with one unpaired electron and 78% of the atoms' spin on three Y, its 3 nearest Y (at first 2.31 to 2.47 Å away) move by 0.1 to 0.6 Å inwards, and its 8 nearest F (at first 2.51 to 2.68 Å away) move by up to 0.5 Å outwards and 0.1 Å inwards. At a charge of −3, its 3 nearest Y (at first 2.31 to 2.47 Å away) move by 0.1 to 0.6 Å inwards, and its 8 nearest F (at first 2.51 to 2.68 Å away) move by up to 0.6 Å outwards and 0.1 Å inwards.", "At a charge of −2 or −3 the defect has more electrons than its kind usually holds. The extra electrons may be trapped on the host's atoms beside it, and no run shows whether they would be lower if trapped far away.", "The charge 0 is stable by only 0.01 eV, which is within this method's error, so it may not be stable at all. In our tests on seven alkali halides, DD-RSH-CAM's gap was within 0.45 eV of the measured one in five, and 0.8 and 1.3 eV too wide in the two fluorides. So this gap may be too wide, and levels may lie nearer one edge or both than is given.", "The remaining notes are on the crystal's structure and ground state.", "The crystal lies 27 meV per atom above another structure of this formula, a measured one (COD 4124705) in space group Pnma."]}, "run_times": {"this_property": ["Our DFT code, r²SCAN DFPT permittivity and Born charges with their ground state (24 atoms, 48 k-points, further k-points of its own for the field's response): 10 s on 16 vCPUs (AMD EPYC).", "Our DFT code, RPA@r²SCAN dielectric matrix at one q-point with its ground state (24 atoms, 9 k-points, 1,149 empty bands, 150 eV screening cutoff): 32 s on 16 vCPUs (AMD EPYC).", "Our DFT code, DD-RSH-CAM single point (24 atoms, 18 k-points): 28 s on 16 vCPUs (AMD EPYC).", "Our DFT code, r²SCAN single point (24 atoms, 48 k-points): 8 s on 4 vCPUs (Intel Xeon 6975P-C).", "Our DFT code, HSE06 single point (24 atoms, 18 k-points): 24 s on 16 vCPUs (AMD EPYC).", "Our DFT code, r²SCAN single point with band energies (24 atoms, 5×5×5 k-mesh, bands at 4 k-points): 8 s on 4 vCPUs (AMD EPYC 9R45).", "Our DFT code, r²SCAN DFPT Γ-point phonons, permittivity and Born charges with their ground state (24 atoms, 48 k-points, further k-points of its own for the field's response): 49 s on 16 vCPUs (AMD EPYC).", "pydefect, finite-size charge corrections, 18 runs: 2 to 3 s each on 4 vCPUs (AMD EPYC), summing to 48 s.", "Its runs, timed or not, include those on the perfect crystal, and the semilocal search for the defect's structures."]}}